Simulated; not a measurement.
{"formula": "Ti2Co3Ga", "space_group": "P-3m1", "property": "orbital make-up of the electronic states", "method": {"name": "r²SCAN, with Löwdin's projections of the states", "program": "our DFT code", "known_error": "In our tests on 61 crystals, our DFT code and VASP agreed within 0.05 eV on a centre and 1 point on a share nine times in ten, but another choice of orbitals often changes a share by 10 to 60% of itself, and typically moves a centre by 0.1 eV, or by 0.3 for an early metal's d and 0.7 for a metal's p."}, "notes": ["Our DFT code projects the states on free atoms' orbitals, made orthogonal by Löwdin's method, and our own script averages over energy, so counts and shares are approximate.", "A shell's centre is the mean energy of the middle 80% of its filled states, over all its element's atoms, and its marks are the means around their 10% and 90% points. Its count includes its share of the bonds, so a formally empty shell has one too.", "Energies are from the Fermi level, and states are counted down to −12 eV, or −17 for Ti 3d, Ga 4s and Ga 4p. A shell may have gaps between its marks, so its centre is a mean and needn't be a level. Weight in a distant band can pull a mark far out, and the centre too.", "Densities of states are of both spins, and are converged to about 5%, except beside narrow peaks and in dips. Those at the Fermi level are averaged over about 0.1 eV, so beside a steep edge they take in its tail.", "The rest of the states lies in shells that aren't named, such as most elements' outer s, or in no orbital, as between the atoms. Most metals' empty p shells aren't projected on, so their neighbours' counts and shares take in part of that weight.", "The remaining notes are on the crystal's structure and ground state.", "r²SCAN puts the magnetic metals Cr, Fe and Co too low in energy beside many of their compounds, so one that has been made can seem unstable, most of all where that element is among its competing phases.", "r²SCAN can give a metal moments that are too large, or that the real one lacks, and can choose the wrong order."], "values": {"filled_shells": {"Ti 3d": {"electrons_per_atom": 2.9, "centre_eV": -2.36, "lower_mark_eV": -4.4, "upper_mark_eV": -0.7}, "Co 3d": {"electrons_per_atom": 7.9, "centre_eV": -2.18, "lower_mark_eV": -3.7, "upper_mark_eV": -0.9}, "Ga 4s": {"electrons_per_atom": 1.2, "centre_eV": -7.55, "lower_mark_eV": -9.0, "upper_mark_eV": -3.4}, "Ga 4p": {"electrons_per_atom": 2.8, "centre_eV": -3.49, "lower_mark_eV": -5.7, "upper_mark_eV": -0.8}}, "states_at_the_fermi_level_per_eV_per_atom": 0.32, "mean_states_per_eV_per_atom_in_ranges_from_the_fermi_level": {"−1.5 to 0 eV": 0.94, "−0.3 to 0 eV": 0.35, "0 to 0.3 eV": 0.28, "0 to 1.5 eV": 0.75}, "shares_at_the_fermi_level_percent": {"Ti 3d": 41, "Co 3d": 33, "Ga 4p": 14, "Ga 4s": 1, "the rest": 11}, "states_at_the_fermi_level_per_eV_per_atom_of_its_element": {"Ti 3d": 0.39, "Co 3d": 0.21, "Ga 4s": 0.012, "Ga 4p": 0.26}}, "structure": {"cell": {"a": 4.135, "c": 10.197}, "sites": [["Ti", "1a", 0, 0, 0], ["Ti", "1b", 0, 0, 0.5], ["Ti", "2d", "1/3", "2/3", 0.1771], ["Co", "2c", 0, 0, 0.248], ["Co", "2d", "1/3", "2/3", 0.4185], ["Co", "2d", "1/3", "2/3", 0.9188], ["Ga", "2d", "1/3", "2/3", 0.6641]], "relaxed_in": "r²SCAN", "starting_structure": "a calculated one from the Alexandria database"}, "ground_state": {"method": "r²SCAN", "program": "our DFT code", "energy_above_hull_meV_per_atom": 8, "magnetic_order": "ferromagnetic"}, "notes_on_the_results": {"notes": ["Within 1.5 eV of the Fermi level the density of states, per eV and atom and averaged over about 0.1 eV, is highest (2.03) at +1.35 eV. Within 1.5 eV of the Fermi level it is lowest (0.25) at +0.25 eV."]}, "run_times": {"this_property": ["Our DFT code, r²SCAN single point with density of states (12 atoms, 400 k-points, 2,268-point k-mesh for the density of states, spin-polarised): 56 s on 16 vCPUs (AMD EPYC)."]}}